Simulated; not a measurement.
{"formula": "MgRuCl6", "space_group": "P-31m", "property": "refractive index and optical absorption", "method": {"name": "r²SCAN+rVV10 by independent particles, moved to HSE06's gap, without excitons, local fields, phonons or spin–orbit coupling", "program": "dft", "known_error": "We have no test on magnets, and in our tests on 54 other crystals with direct gaps over 1.2 eV, it missed the refractive index measured below the gap by 3% on average."}, "notes": ["The onsets share the error of HSE06's gap. In our one test on a magnet of a 4d or 5d metal HSE06's gap was about 2 eV wider than the measured one, and in 44 magnetic insulators of 3d metals it missed by 0.7 eV on average.", "The remaining notes are on the crystal's structure and ground state.", "Without a U, the gap in r²SCAN+rVV10 of a compound with moments on an open d shell can be several times too narrow.", "r²SCAN+rVV10 can choose the wrong magnetic order, or give one to a crystal that really has none."], "caution": "Some of these results are doubtful; see the notes after them.", "structure": {"cell": {"a": 6.088, "c": 6.05}, "sites": [["Mg", "1a", 0, 0, 0], ["Ru", "1b", 0, 0, 0.5], ["Cl", "6k", 0.3083, 0, 0.2691]], "relaxed_in": "r²SCAN+rVV10", "starting_structure": "a calculated one from the Alexandria database"}, "values": {"refractive_index_at_long_wavelengths": 2.05, "electronic_permittivity": 4.22, "refractive_index_at_589_nm": 2.08, "refractive_index_at_589_nm_by_polarisation": {"across c": 2.0, "along c": 2.25}, "birefringence_at_long_wavelengths": 0.054, "birefringence_at_589_nm": 0.25, "abbe_number": null, "onset_of_direct_absorption_at_1_per_μm_eV": 1.9, "onset_above_band_gap_eV": 0.03, "onset_of_direct_absorption_at_10_per_μm_eV": 2.91, "direct_absorption_at_589_nm_per_μm": 3.4, "efficiency_of_an_ideal_solar_cell_0.5_μm_thick_by_direct_absorption_percent": 16.6}, "ground_state": {"method": "r²SCAN+rVV10", "program": "dft", "energy_above_hull_meV_per_atom": 48, "magnetic_order": "antiferromagnetic"}, "notes_on_the_results": {"notes": ["Every transition is moved up by 1.32 eV, which makes the least direct gap 1.88 eV, as in HSE06. That is also its band gap, to within 0.02 eV.", "The transition across r²SCAN+rVV10's least direct gap is forbidden or nearly so: its Kane energy 2|p|²/m is under 0.01 eV. No transition at that point up to 3.0 eV higher has a mean Kane energy of 1 eV.", "Some polarisation reaches 1 per μm at 1.89 eV, but from 2.28 to 2.72 eV none does, and only at 2.77 eV do they all. By axis, it is first reached at 1.89 eV across c and 2.77 eV along c. In between, the strongest absorption falls back to 0.00 per μm, at 2.38 eV.", "Up to 9 eV, the mean ε₂, smoothed by 0.1 eV, has 7 peaks, of which the lowest in energy and the most prominent are 0.86 at 2.0 eV, 4.5 at 3.3 eV, 3.8 at 5.5 eV and 4.7 at 6.8 eV.", "Light of 589 nm lies above the direct gap, so the index there is the real part of a complex one, which we haven't tested and which can change fast with the wavelength. The mean index doesn't rise from 656 nm to 486, where it is 2.36 and 2.28, so it has no Abbe number.", "Sunlight (AM1.5G) offers 17.9 mA/cm² above the band gap of 1.86 eV, of which a film 500 nm thick on a mirror, with no reflection at its front, absorbs 11.6. With only the radiative loss of a perfect absorber with that gap, a film's efficiency would be 16.6%. That is as uncertain as the absorption near the edge.", "The shift exceeds the gap that it corrects, so the strength of the absorption near the edge is uncertain. Where that absorption is strong, the index is uncertain too, even at long wavelengths. In a magnet one shift for all transitions is crude, and those within an ion's own shell, which colour many such crystals, are missing. Local fields would lower the index and the absorption most for light polarised perpendicular to its chains.", "A weaker band lies below the main absorption, and the onset at 1 per μm may be either's.", "The remaining notes are on the crystal's structure and ground state.", "The crystal's relaxation began in space group C2/m with 8 atoms in the primitive cell, and ended within 0.03 Å of the higher symmetry of space group P-31m.", "The ground state leaves out spin–orbit coupling, which is strong on Ru, and can change or remove the moments, and with them the order and any gap."]}, "run_times": {"this_property": ["HSE06 single point with band energies (16 atoms, 24 k-points, bands at 4 k-points, spin-polarised): 74 s on 16 vCPUs (Intel Xeon).", "r²SCAN+rVV10 single point with independent-particle optics (16 atoms, 96 k-points, 24-point k-mesh for the optics, 150 bands, k·p interpolation between the k-points, spin-polarised): 66 s on 16 vCPUs (Intel Xeon).", "r²SCAN+rVV10 single point with independent-particle optics (16 atoms, 96 k-points, 1 k-point for the optics, 34 empty bands, spin-polarised): 35 s on 16 vCPUs (Intel Xeon).", "Together these used 47 vCPU-minutes."]}}